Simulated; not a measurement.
{"formula": "Cu2Ta4O11", "space_group": "C2/c", "property": "Bader charges", "method": {"name": "r²SCAN, with Bader's analysis of the density", "program": "our DFT code", "known_error": "In our tests on over 100 crystals, our DFT code's and VASP's mean charges of an element differed by 0.01 e in the median, and by about 0.3 e at most, in perchlorates, where our DFT code's match a calculation with all the electrons."}, "notes": ["Sites are numbered by element in the order of the structure's list, and are given only where an element's atoms differ by 0.05 e or more.", "A Bader charge is not an oxidation state: in a salt it's usually smaller, and in an alloy it also counts how the atoms share the space.", "Our own script averages the atoms' charges, and gives any maximum of the density on a bond between two like atoms of a non-metal or metalloid to those atoms.", "The values leave out spin–orbit coupling.", "The remaining notes are on the crystal's structure and ground state.", "r²SCAN binds monovalent Cu in oxides too weakly against divalent Cu and the metal, by about 0.1 eV for each Cu atom in our test against measurement. So it makes Cu₂O unstable against CuO and Cu, though the real one is stable.", "r²SCAN puts Cu's and Ag's filled d levels too high, so such a compound's gap is typically 0.8 to 1.5 eV too narrow, and can close."], "structure": {"cell": {"a": 10.814, "b": 6.196, "c": 12.961, "beta": 106.21}, "sites": [["Cu", "4a", 0, 0, 0], ["Cu", "4b", 0, 0.5, 0], ["Ta", "4c", 0.25, 0.25, 0], ["Ta", "4e", 0, 0.6013, 0.25], ["Ta", "8f", 0.1814, 0.0568, 0.2515], ["O", "4e", 0, -0.0155, 0.25], ["O", "8f", 0.0813, 0.3669, 0.9078], ["O", "8f", 0.1228, 0.3603, 0.2502], ["O", "8f", 0.1571, 0.2638, 0.7225], ["O", "8f", 0.159, 0.0835, 0.09], ["O", "8f", 0.2351, 0.008, 0.9014]], "relaxed_in": "r²SCAN", "starting_structure": "a calculated one from the Materials Project"}, "values": {"mean_charges_e": {"Cu": 0.73, "Ta": 3.06, "O": -1.24}, "charges_of_unlike_sites_e": {"O1": -1.25, "O2": -1.26, "O3": -1.24, "O4": -1.26, "O5": -1.26, "O6": -1.21}, "mean_basin_volumes_Å3": {"Cu": 16.2, "Ta": 8.9, "O": 12.8}}, "ground_state": {"method": "r²SCAN", "program": "our DFT code", "energy_above_hull_meV_per_atom": 34, "magnetic_order": "none"}, "run_times": {"this_property": ["Our DFT code, r²SCAN single point with Bader charges (34 atoms, 100 k-points): 28 s on 16 vCPUs (AMD EPYC)."]}}